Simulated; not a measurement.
{"formula": "Cu2Co3O8", "space_group": "P-1", "property": "band gap", "method": {"name": "HSE06, without phonons or spin–orbit coupling", "program": "dft", "known_error": "In our tests on nine magnetic oxides of copper, HSE06's gap was always wider than the measured one, by 1.4 eV on average."}, "notes": ["Whether the gap is direct is judged in the zone of the magnetic cell, which is twice as large as the crystal's primitive cell and folds its bands.", "If this gap lies between the filled and the empty d levels of Co, HSE06 may overstate it, since in pyrite it sets such levels over 1 eV farther apart than GW does (Zhang and Jiang, 2021, Front. Chem. 9, 747972).", "The remaining notes are on the crystal's structure and ground state.", "r²SCAN binds monovalent Cu in oxides too weakly against divalent Cu and the metal, by about 0.1 eV for each Cu atom in our test against measurement. So it makes Cu₂O unstable against CuO and Cu, though the real one is stable.", "r²SCAN+U can choose the wrong magnetic order, or give one to a crystal that really has none.", "With a U, an order of the d orbitals can distort a crystal far more than it really does."], "caution": "The crystal's structure or ground state is in some doubt; see the notes after the results.", "values": {"band_gap_eV": 0.78, "gap_type": "indirect, but nearly direct", "least_direct_gap_eV": 0.79, "sizes_of_the_largest_moments_within_atomic_spheres_μB": {"Cu": 1.03, "O": 0.48, "Co": 0.17}}, "structure": {"cell": {"a": 4.845, "b": 5.209, "c": 5.525, "alpha": 107.58, "beta": 90.19, "gamma": 116.66}, "sites": [["Cu", "2i", 0.2174, 0.4428, 0.6276], ["Co", "1a", 0, 0, 0], ["Co", "2i", 0.4742, 0.9672, 0.2456], ["O", "2i", 0.0493, 0.761, 0.1655], ["O", "2i", 0.0827, 0.7744, 0.6937], ["O", "2i", 0.4468, 0.2247, 0.0743], ["O", "2i", 0.4827, 0.2512, 0.553]], "relaxed_in": "r²SCAN+U (U = 2.3 eV on Co)", "starting_structure": "a calculated one from the Alexandria database"}, "ground_state": {"method": "r²SCAN+U", "program": "dft", "energy_above_hull_meV_per_atom": 79, "band_gap_eV": 0.25, "magnetic_order": "antiferromagnetic"}, "notes_on_the_results": {"notes": ["The remaining notes are on the crystal's structure and ground state.", "The crystal's relaxation began in space group C2/m with 13 atoms in the primitive cell, and didn't keep that symmetry.", "One compound that might be among its lowest competing phases, Cu₅Co₁₉O₃₂ (structure by analogy, space group R3m, with 56 atoms in its primitive cell), went uncalculated, so the energy above the hull may be too low.", "Against the structure on which the magnetic orders were first compared, the lowest one's relaxation strains the crystal by up to 15.4% and shifts atoms by up to 0.52 Å."]}, "run_times": {"this_property": ["HSE06 single point with band energies, 3 runs (26 atoms, 32 k-points, spin-polarised): from 76 s to 79 s (both of those: bands at 5 k-points) on 16 vCPUs (AMD EPYC), summing to 3.9 min.", "PBEsol+U single point, 6 runs (26 atoms, 12 k-points, spin-polarised): 8 to 13 s each on 4 vCPUs (AMD EPYC), summing to 63 s.", "PBEsol+U search for the lowest filling of the orbitals (26 atoms, 12 k-points, spin-polarised, light settings): 1.7 min on 4 vCPUs (AMD EPYC).", "Together these used 73 vCPU-minutes."]}}